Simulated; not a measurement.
{"property": "core-level binding energies and their shifts (XPS)", "surface": "bare monoclinic ZrO₂(-111)", "species": "Br2 (bromine), after a reaction on the surface. It is split into Br (bonded to the surface's Zr) and Br (bonded to the surface's O and Zr). Within the adsorbate 1 Br–Br bond opened.", "structure_from": "r²SCAN+rVV10 in our DFT code relaxed it, after a search with a learned potential. That search was for the whole adsorbate and met this product on the way, so other products may lie lower, and the barrier to it wasn't calculated. In that functional it lies at -1.18 eV from the clean slab and the free adsorbate.", "series": ["Core levels of the products of the adsorption of the halogens on bare monoclinic ZrO₂(-111), changing the halogen", "Core levels of the products of the adsorption of Br2 on bare oxides, changing the oxide"], "slab": "The slab was cut from the bulk crystal, with 3 trilayers, of which the lowest is held. Its back is bare and relaxed. Here its cell has 72 O, 36 Zr and 2 Br in all, on 1.33 nm², which makes 0.75 of the added species per nm².", "definition": "A binding energy is the energy that takes one electron out of that atom's core shell, with the other electrons relaxed and the nuclei held, as in the main line of an X-ray photoelectron spectrum (XPS). It counts from the clean face's vacuum level, with the substrate's own lines held where they are on the clean face, as spectra are aligned in practice. A measured spectrum counts from the sample's Fermi level, and so lies several eV lower, so it's the distances between the lines here, the substrate's included, that compare with one. A shift is this line less the other, so that a positive one is a higher binding energy. Its initial-state part is the change in the depth of the shell's Kohn–Sham level without a hole, and its final-state part is the rest, which is negative where the hole is better screened. Satellites, multiplets and vibrations are left out.", "method": "Plane-wave PAW DFT in VASP 6.6.1, in r²SCAN, HSE06 and PBEsol, all on that one structure, with a cutoff of 450 eV, real-space projectors, Gaussian smearing of 0.05 eV, the Γ point, and the Coulomb kernel cut off across the vacuum. The PAW files are O, Zr_sv and Br_GW. Each energy is the difference of two self-consistent total energies, with and without the hole (ΔSCF). The hole is spherical and has no spin, and the rest of the core is frozen. The runs have no spin. The electron leaves the slab. Our own classical correction turns the thin slab, with a hole in every cell, into a thick solid with one hole. It treats the hole as a charge in a layered dielectric (after Komsa and Pasquarello, Phys. Rev. Lett. 110, 095505, 2013), whose permittivity is the slab's own answer to a field in r²SCAN. With a hole the bands' fillings are held, with few or no empty bands, so VASP's warnings of too few bands and of their order are expected. The energy is minimised until a step gains under 3 meV, or for at most 16 steps (twice, if those still gain over 30), in PBEsol from the ground state's orbitals, and then in each other functional from the last one's. That aims at the state which grows out of the ground state, though where the hole pulls an empty level down, electrons can drift into it. Charges are Bader's, from critic2, and count the hole's own. They're only a rough guide to a shift, since a hole makes its atom's basin swell, and the border between two atoms of one element moves easily. So a species' gain of Bader electrons overstates what the hole draws from the slab, most of all where its atom is bonded to the surface. A bond here is a distance within about 0.4 Å of the sum of two covalent radii.", "scale": "The calculation gives only differences, so each functional is made to match one measured line of each element, which no shift depends on: Br 3d5/2 at 77.36 eV in HBr gas (as given by Beach, 1985); Zr 3d5/2 at 178.8 eV from the Fermi level in zirconium (as given by the X-Ray Data Booklet), with HSE06 made to match r²SCAN on ZrCl4 gas instead; O 1s at 539.9 eV in H2O gas (as given by Ozaki et al., 2016). ", "known_errors": "Our lab check was on OH, water and small molecules on oxides, half of them on TiO₂. r²SCAN missed 14 measured shifts between two lines of one element in one sample by 0.30 eV on average, or 11% of their mean size (HSE06 by 0.31 eV and PBEsol by 0.29 eV), and by 1.1 at most, and had the right sign in 14 of the 14 of 0.2 eV or more. It missed 4 distances between lines of unlike elements by 0.34 eV on average, or 0.16% (HSE06 by 0.26 eV and PBEsol by 0.53 eV), and by 0.5 at most. That met our own marks. It had no case like this one, with such a species on this sort of substrate, so these values' errors may be larger. A transition metal's own line in a compound is less sure: r²SCAN missed 6 measured shifts of Ti, Cr, Fe and Co between gases by 0.45 eV on average, or 18% (HSE06 by 0.30 eV). The scale of Zr is set in a metallic crystal, and carries over to other materials less well. On such scales r²SCAN's binding energies of gases were off from measurements by -0.1 to +0.1 eV for Sn, -1.2 to -0.3 eV for Ti, -1.1 to -0.3 eV for Cr, +0.3 to +0.4 eV for Fe and +0.2 to +0.9 eV for Co (at most 0.3%), and no other element was tested. A distance between such a line and another element's has that error too, and shifts between like compounds should be surer. On the molecules by which we chose the PAW files, r²SCAN's shifts differed on average from those of all-electron PySCF, whose whole core relaxes, by 0.08 eV for Br (3%; 4 molecules; 0.01 eV in the final-state part alone), 0.05 eV for Zr (2%; 4 molecules; 0.05 eV in the final-state part alone) and 0.03 eV for O (2%; 8 molecules; 0.05 eV in the final-state part alone). In tests on a few insulators and semiconductors, a line moved by 0.03 eV on average and 0.16 at most with the holes twice as far apart, at the same coverage (21 holes, in PBEsol); by 0.03 eV on average and 0.10 at most with a thicker slab (9 holes, in PBEsol); by 0.01 eV on average and 0.08 at most with a finer k-mesh (15 holes, in PBEsol); by 0.03 eV on average and 0.13 at most with a cutoff of 600 eV and exact projectors (9 holes, in r²SCAN). Between our thin slabs of one compound, the distance of the substrate's own lines from each other varies by up to about 0.4 eV (0.7 in SrTiO₃). No shift of a surface species from a free molecule was checked against measurements, and such a one also has the error of the face's vacuum level. The lines are for this coverage, and include the field of the species in the other cells. In three PBEsol tests outside metals, a quarter of the coverage moved a line by 0.14 to 0.37 eV, or 14 to 27% of the species' change to the vacuum level. A line also depends on its structure: bonds 0.02 Å shorter moved one molecule's Hf 4f by 0.22 eV.", "substrate": {"about": "Its own lines are of a hole on one atom near the clean slab's middle, which is only 4 Å under its outermost atoms, moved by their initial-state shifts to the mean of that element's atoms there.", "binding_energy_eV": {"Zr 3d5/2": {"r²SCAN": 186.73, "HSE06": 186.76, "PBEsol": 186.43}, "O 1s": {"r²SCAN": 535.15, "HSE06": 535.18, "PBEsol": 535.34}}, "standard_deviation_of_those_atoms'_levels_in_r²SCAN_eV": {"Zr": 0.09, "O": 0.29}, "electronic_permittivity_in_the_slab's_middle_in_r²SCAN": 4.9, "change_of_the_vacuum_level_from_the_clean_face's_in_r²SCAN_eV": 0.24}, "lines": [{"line": "Br 3d5/2", "atom": "Br1", "which_is": "Br, bonded to O and Zr of the surface", "atoms_like_it_with_itself": 1, "bond_lengths_ang": {"surface O": [1.85], "surface Zr": [3.03]}, "height_over_the_clean_face's_outermost_heavy_atom_ang": 1.1, "doubt": "Its energy was slow to settle, probably as electrons drifted into a level that the hole pulls down. So every functional's value may include some or all of that transfer, and a measured line may be split, or lie higher. ", "binding_energy_eV": {"r²SCAN": 75.74, "HSE06": 76.0, "PBEsol": 75.67}, "shifts": [{"from": "free Br2's Br bonded to Br", "eV": {"r²SCAN": -1.74, "HSE06": -1.44, "PBEsol": -1.8}, "initial-state_part_in_r²SCAN_eV": 0.33, "final-state_part_in_r²SCAN_eV": -2.07}], "in_r²SCAN": {"bader_charge_without_and_with_the_hole_e": [0.25, 0.58], "species'_gain_of_bader_electrons_with_the_hole": 0.51, "correction_for_the_hole's_images_already_included_eV": 2.35}}, {"line": "Br 3d5/2", "atom": "Br2", "which_is": "Br, bonded to 2 Zr of the surface", "atoms_like_it_with_itself": 1, "bond_lengths_ang": {"surface Zr": [2.85, 3.1]}, "height_over_the_clean_face's_outermost_heavy_atom_ang": 1.2, "binding_energy_eV": {"r²SCAN": 73.45, "HSE06": 73.47, "PBEsol": 73.58}, "shifts": [{"from": "free Br2's Br bonded to Br", "eV": {"r²SCAN": -4.02, "HSE06": -3.98, "PBEsol": -3.89}, "initial-state_part_in_r²SCAN_eV": -2.04, "final-state_part_in_r²SCAN_eV": -1.98}], "in_r²SCAN": {"bader_charge_without_and_with_the_hole_e": [-0.65, 0.04], "species'_gain_of_bader_electrons_with_the_hole": 0.31, "correction_for_the_hole's_images_already_included_eV": 2.4}}, {"line": "Zr 3d5/2", "atom": "Zr3", "which_is": "surface Zr bonded to 6 O, and to 2 Br of the species", "atoms_like_it_with_itself": 1, "bond_lengths_ang": {"O": [2.11, 2.13, 2.17, 2.17, 2.19, 2.25], "species Br": [2.85, 3.03]}, "height_over_the_clean_face's_outermost_heavy_atom_ang": -1.3, "binding_energy_eV": {"r²SCAN": 186.76, "HSE06": 186.79, "PBEsol": 186.43}, "shifts": [{"from": "the substrate's own line", "eV": {"r²SCAN": 0.03, "HSE06": 0.03, "PBEsol": 0.01}, "initial-state_part_in_r²SCAN_eV": 0.13, "final-state_part_in_r²SCAN_eV": -0.1}], "in_r²SCAN": {"bader_charge_without_and_with_the_hole_e": [2.6, 2.6], "correction_for_the_hole's_images_already_included_eV": 2.18}}, {"line": "O 1s", "atom": "O4", "which_is": "surface O bonded to 2 Zr, and to Br of the species", "atoms_like_it_with_itself": 1, "bond_lengths_ang": {"Zr": [2.26, 2.26], "species Br": [1.85]}, "height_over_the_clean_face's_outermost_heavy_atom_ang": 0.1, "binding_energy_eV": {"r²SCAN": 536.25, "HSE06": 536.37, "PBEsol": 536.3}, "shifts": [{"from": "the substrate's own line", "eV": {"r²SCAN": 1.1, "HSE06": 1.19, "PBEsol": 0.96}, "initial-state_part_in_r²SCAN_eV": 1.22, "final-state_part_in_r²SCAN_eV": -0.12}], "in_r²SCAN": {"bader_charge_without_and_with_the_hole_e": [-1.01, -0.67], "correction_for_the_hole's_images_already_included_eV": 2.3}}, {"line": "Zr 3d5/2", "atom": "Zr5", "which_is": "surface Zr bonded to 6 O, and to Br of the species", "atoms_like_it_with_itself": 1, "bond_lengths_ang": {"O": [1.99, 2.05, 2.19, 2.24, 2.25, 2.25], "species Br": [3.1]}, "height_over_the_clean_face's_outermost_heavy_atom_ang": -0.8, "binding_energy_eV": {"r²SCAN": 186.63, "HSE06": 186.65, "PBEsol": 186.34}, "shifts": [{"from": "the substrate's own line", "eV": {"r²SCAN": -0.1, "HSE06": -0.11, "PBEsol": -0.09}, "initial-state_part_in_r²SCAN_eV": -0.15, "final-state_part_in_r²SCAN_eV": 0.05}], "in_r²SCAN": {"bader_charge_without_and_with_the_hole_e": [2.64, 2.67], "correction_for_the_hole's_images_already_included_eV": 2.17}}], "agreement_of_the_functionals": {"shifts_whose_sign_they_agree_on": 3, "shifts_whose_sign_they_disagree_on": 0, "other_shifts_within_0.1_eV_of_zero_in_one_or_more": 2, "their_mean_span": "0.16 eV, or 11% of the shifts' mean size"}, "clean_face's_top_atoms'_binding_energies_in_r²SCAN_eV": ["O bonded to 2 Zr, 0.0 Å deep: 534.21", "Zr bonded to 6 O, 1.4 Å deep: 186.75", "O bonded to 3 Zr, 0.4 Å deep: 534.88", "Zr bonded to 7 O, 1.4 Å deep: 186.50", "O bonded to 4 Zr, 2.1 Å deep: 535.05", "O bonded to 3 Zr, 0.9 Å deep: 534.73", "O bonded to 3 Zr, 2.5 Å deep: 534.99"], "structure": {"about": "In Å, with z along the outward normal. The atoms with lines are numbered, and the rest of the species and the slab's nearest atoms follow.", "cell_ang": [[11.97, 0.0, 0.0], [-4.981, 11.115, 0.0], [0.0, 0.0, 21.0]], "atoms": ["Br1 0.00 0.00 0.00", "Br2 1.26 2.98 0.10", "Zr3 0.58 1.78 -2.38", "O4 -1.01 -1.23 -0.94", "Zr5 3.60 3.28 -1.92", "O 5.18 2.41 -1.07", "O 4.59 2.57 -3.57", "O -1.44 1.21 -2.20", "O 1.77 3.35 -3.20", "O 0.93 -0.26 -3.04", "O 2.63 1.26 -1.90", "O -0.66 3.59 -2.43", "O 4.97 4.98 -2.03", "O 0.17 1.70 -4.59", "O 2.55 5.25 -1.60", "Zr 0.07 -2.23 -2.66", "Zr -2.78 -0.39 -2.07", "O -1.76 -1.32 -3.52", "O -1.20 -3.76 -2.12", "O -3.86 -2.26 -1.60", "O 1.83 -2.29 -1.56", "Zr 6.22 1.60 -2.51", "Zr 1.32 -0.12 -5.13", "Zr -2.63 3.01 -2.30", "Zr 1.47 3.31 -5.36", "Zr 0.64 5.23 -2.51", "Zr 3.74 6.76 -2.26", "Zr 3.06 -0.71 -2.27", "O 2.61 1.44 -5.30"]}, "run_times": ["the ground state of a slab in VASP, in PBEsol and then r²SCAN and then HSE06, with its answer to a field (110 atoms): 2,790 s on 16 vCPUs (Intel Xeon).", "a core hole of a slab in VASP, in PBEsol and then r²SCAN and then HSE06, 5 runs (110 atoms): 1,545 to 2,138 s each on 16 vCPUs (AMD EPYC, Intel Xeon)."]}